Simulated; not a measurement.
{"formula": "Na2SrGeS4", "space_group": "R3c", "property": "relaxed structure and ground state", "method": {"name": "r²SCAN+D4", "program": "dft", "in_general": "The crystal is relaxed with density functional theory in a plane-wave PAW code, using r²SCAN+D4, with spin. That is r²SCAN, a meta-GGA functional, with the D4 correction for dispersion forces. DFT starts from a learned potential's guess (PET-MAD or PET-OMat) where that lies near the starting structure, and from the starting structure too where the guess goes far. A few collinear magnetic orders are tried wherever a moment survives, and the relaxation keeps the starting symmetry unless such an order lowers it. All this is at 0 K, for perfectly ordered crystals, without zero-point energy, spin–orbit coupling or a Hubbard U. D4 adds an attraction between pairs of atoms, whose strength goes by their elements, their numbers of neighbours and their estimated charges, and a term for triples. For many elements the pairs' strength can change abruptly with the number of neighbours, which put steps of up to 40 meV per atom in the energies of their measured crystals as we scaled the cells. Such steps turned up with Be, Na, Mg, K, Ca, Cr, Mn, Fe, Co, Ni, Rb, Sr, Tc, Ru, Pd, In, Sn, Cs, Ba, Eu, Re, Os, Tl and Pb, though seldom with some of them. Smaller ones, of up to about 7 meV per atom, also turned up with some of the other elements, most often Mo and W."}, "notes": ["The dispersion term of r²SCAN+D4 can change abruptly with an atom's number of neighbours. As we scaled measured crystals' cells, this put steps of up to 18 meV per atom in the energies of some with Na, and of up to 14 meV per atom in the energies of some with Sr. We didn't check this crystal or its elements' references for such a step. One could make its cell and energy wrong."], "values": {"volume_Å3_per_atom": 23.07, "density_g_per_cm3": 3.01, "formation_energy_eV_per_atom": -1.389, "band_gap_eV": 3.2, "least_direct_gap_eV": 3.2, "magnetic_order": "none"}, "structure": {"cell": {"a": 23.54, "c": 6.921}, "sites": [["Na", "18b", 0.0061, 0.4648, 0], ["Na", "18b", 0.0669, 0.3579, 0.8148], ["Sr", "18b", 0.145, 0.01, 0.2751], ["Ge", "18b", -0.0002, 0.1909, 0.7785], ["S", "18b", 0.0022, 0.2537, 0.5325], ["S", "18b", 0.008, 0.1057, 0.6828], ["S", "18b", 0.0748, 0.2533, 0.9925], ["S", "18b", 0.1852, 0.4255, 0.6128]], "relaxed_in": "r²SCAN+D4", "starting_structure": "a measured one from the Crystallography Open Database", "before_relaxation": {"space_group": "R3c", "cell": {"a": 23.543, "c": 6.946}, "sites": [["Na", "18b", 0.0043, 0.465, 0], ["Na", "18b", 0.0636, 0.3544, 0.8247], ["Sr", "18b", 0.1475, 0.0087, 0.2852], ["Ge", "18b", 0.0008, 0.1892, 0.7867], ["S", "18b", 0.0023, 0.2504, 0.5418], ["S", "18b", 0.0067, 0.1022, 0.6912], ["S", "18b", 0.0779, 0.2486, 0.9951], ["S", "18b", 0.1849, 0.4273, 0.6203]]}}, "measured": ["Measured at an unlisted temperature: a = 23.543 Å and c = 6.946 Å (Wu et al., Chemical Science, 2019; COD 1550650). The relaxed volume is 0.4% smaller. In the measured cell, the relaxed fractional coordinates put every atom within 0.17 Å of its measured place."], "notes_on_the_results": {"notes": ["Relaxed Na₂SrGeS₄: space group R3c, 48 atoms in the primitive cell, 23.07 Å³ per atom, 3.01 g/cm³", "Neighbours: Na1 has 6 S at 2.80 to 2.96 Å [NaS₆ octahedron, angles 78 to 100°]. Na2 has 6 S at 2.79 to 3.25 Å. Sr has 7 S at 2.98 to 3.20 Å. Ge has 4 S (2 at 2.21, 1 at 2.22 and 1 at 2.24 Å) [GeS₄ tetrahedron, angles 103 to 114°]. S1 has 1 Ge at 2.24 Å, 5 Na at 2.88 to 3.25 Å and 1 Sr at 3.20 Å. S2 has 1 Ge at 2.21 Å and 3 Sr (1 at 2.98, 1 at 3.01 and 1 at 3.04 Å). S3 has 1 Ge at 2.21 Å, 4 Na at 2.82 to 3.12 Å and 1 Sr at 3.16 Å. S4 has 1 Ge at 2.22 Å, 3 Na (1 at 2.79, 1 at 2.80 and 1 at 2.96 Å) and 2 Sr at 3.11 and 3.12 Å. The shortest Na–Na distance is 3.32 Å, Na–Ge 3.40 Å, Na–Sr 3.64 Å and Sr–Ge 3.65 Å.", "DFT ends in this structure both from the starting structure and from a learned potential's guess.", "Formation energy: −1.389 eV per atom, from bcc Na (space group Im-3m), fcc Sr (space group Fm-3m, ferromagnetic in r²SCAN+D4, unlike the real metal; the moments lower it by about 8 meV per atom), Ge (space group Fd-3m) and orthorhombic S₈ (space group Fddd).", "Magnetism: no moments survive from a start with parallel spins.", "Band gap (r²SCAN+D4): 3.20 eV, direct, at Γ."]}, "run_times": {"this_calculation": ["The learned potential PET-MAD, first guess at the structure, which DFT may not use (48 atoms): 16 s on 4 vCPUs (Intel Xeon).", "r²SCAN+D4 single point, 3 runs (48 atoms): from 32 s (54 k-points) to 66 s (8 k-points, spin-polarised) on 16 vCPUs, summing to 2.7 min.", "r²SCAN+D4 relaxation, 2 runs (48 atoms): 25 s (7 k-points, 5 steps) and 67 s (8 k-points, 6 steps) on 16 vCPUs.", "r²SCAN+D4 single point with band energies, 2 runs (48 atoms, 8 k-points): 27 s (bands at 9 k-points) and 2.8 min (bands at 26 k-points) on 16 vCPUs.", "Together these used 2.0 vCPU-hours."]}}